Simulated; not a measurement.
{"formula": "Sr2Ca17", "space_group": "R-3m", "property": "Bader charges", "method": {"name": "r²SCAN, with Bader's analysis of the density", "program": "our DFT code", "known_error": "In our tests on over 100 crystals, our DFT code's and VASP's mean charges of an element differed by 0.01 e in the median, and by about 0.3 e at most, in perchlorates, where our DFT code's match a calculation with all the electrons."}, "notes": ["A Bader charge is not an oxidation state: in a salt it's usually smaller, and in an alloy it also counts how the atoms share the space.", "Our own script averages the atoms' charges, and gives any maximum of the density on a bond between two like atoms of a non-metal or metalloid to those atoms."], "caution": "Some of these results are doubtful; see the notes after them.", "values": {"mean_charges_e": null}, "structure": {"cell": {"a": 12.752, "c": 19.174}, "sites": [["Sr", "6c", 0, 0, 0.3261], ["Ca", "6c", 0, 0, 0.0964], ["Ca", "9d", 0.5, 0, 0.5], ["Ca", "18f", 0.301, 0, 0], ["Ca", "18h", 0.1647, 0.8353, 0.4848]], "relaxed_in": "r²SCAN", "starting_structure": "a calculated one from the Alexandria database"}, "ground_state": {"method": "r²SCAN", "program": "our DFT code", "energy_above_hull_meV_per_atom": 99, "magnetic_order": "ferromagnetic", "kind_of_order_is_decided_in_this_method": false}, "notes_on_the_results": {"notes": ["A run for this analysis departs from the ground state's: a moment differs by 0.83 μB. So one of the two isn't converged, or they are in different states. For that reason its figures, which follow, don't count as the crystal's values.", "Bader charges, in e, as each element's mean: Sr +1.18.", "The density has maxima away from the nuclei, whose 7.39 electrons per formula unit belong to no atom.", "Some are so faint that a small change of the density could remove them. Ca has +0.30 e with them and about −0.14 without, so its charge is not settled.", "The atoms' regions have mean volumes, in Å³, of: Sr 34.9 and Ca 40.3. They leave out 16% of the cell, where the density is under 0.001 electrons per bohr³ or belongs to no atom.", "The remaining notes are on the crystal's structure and ground state.", "Another structure of this formula, one built by analogy in space group P6_3/mmc, lies 18 meV per atom below the crystal.", "The magnetic order is undecided, since no order with opposed spins was tried. DFT often gives a metal weak moments that the real one lacks, so this one's may not be real."]}, "run_times": {"this_property": ["Our DFT code, r²SCAN single point with Bader charges, 2 runs (19 atoms, 108 k-points, spin-polarised): 3.8 to 5.0 min each on 16 vCPUs (Intel Xeon)."]}}